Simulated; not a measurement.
{"formula": "Ba8NiRh2", "space_group": "C2/m", "property": "magnetic ground state among collinear orders", "method": {"name": "r²SCAN+rVV10", "program": "dft", "known_error": "On metals of V to Ni other than oxides and halides in our tests, it told rightly whether a magnet has a net moment or is an antiferromagnet in 82 of 96, made strong magnets' net moments 14% too large on average, and gave moments to 13 of 22 that have no magnetic order. Its competing phases and elements may have used any of our builds. Put on one zero, their energies agreed within 0.13 meV per atom in nine of ten, but about one magnetic run in fifty ended in another state."}, "notes": ["The moments are spins alone, and a site's is that within a sphere whose radius is about 0.4 of its atom's shortest bond.", "Moments that are too large can reverse the polarisation's sign, as they do in iron.", "In our tests, without rVV10, r²SCAN made most magnetic metals' net moments too large, a few by over half. A weak moment can be several times too large, and even a large one may not be real."], "caution": "Some of these results are doubtful; see the notes after them.", "structure": {"cell": {"a": 14.608, "b": 9.01, "c": 7.561, "beta": 90.97}, "sites": [["Ba", "4i", 0.1306, 0, 0.3045], ["Ba", "4i", 0.3779, 0, 0.6933], ["Ba", "8j", 0.1325, 0.2377, 0.8356], ["Ni", "2a", 0, 0, 0], ["Rh", "4i", 0.2658, 0, 0.9804]], "relaxed_in": "r²SCAN+rVV10", "starting_structure": "a calculated one from the Alexandria database"}, "values": {"magnetic_order": "ferromagnetic", "kind_of_order_is_decided_in_this_method": false, "net_moment_μB_per_formula_unit": 0.44, "magnetisation_T": 0.01, "site_moments_μB": {"Ni": [0.18, 0.08]}, "spin_polarisation_at_fermi_level_percent": -10}, "ground_state": {"method": "r²SCAN+rVV10", "program": "dft", "energy_above_hull_meV_per_atom": 78}, "notes_on_the_results": {"notes": ["By their coarse meshes of k-points, the list's energies can be several meV off.", "The polarisation is averaged over about 0.1 eV, and is negative since it favours the minority spin.", "The magnetic order is undecided, since a rougher run with opposed spins, which are slight within the atomic spheres, ended near or below parallel spins and wasn't followed up. The values are for the lowest of the other states.", "No state is clearly lower than this one, of those found from seven collinear starts. The list's distances and energies, per magnetic atom, are from rougher runs with fewer k-points, on the structure relaxed from parallel spins. With the two compared states relaxed and with the full k-points, the best other state lies 67 meV per magnetic atom higher. Most of the moment lies outside the spheres of the atoms that count as magnetic, so these energies aren't couplings between those atoms' spins. One rougher run, whose opposed spins are slight within the atomic spheres, ended 0.2 meV per magnetic atom above parallel spins, and isn't counted among the other states. So parallel spins may lead by less or not at all. The atoms that count as magnetic here are half of the Ni.", "In its magnetic order, a distortion shifts atoms by up to 0.01 Å, which is averaged out in the structure that is given."]}}